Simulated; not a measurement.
{"subject": "Diffusion of Pd along the coincidence interface of Mo(110) with β-Si3N4(0001)", "series": ["Solutes and the host's own atoms diffusing along the coincidence interface of Mo(110) with β-Si3N4(0001), in which the moving element changes", "Diffusion of Pd along interfaces of Mo (bcc), in which the liner or cap changes"], "method": "Plane-wave PAW r²SCAN, at a cutoff of 510 eV, with no spin–orbit coupling, zero-point energy, tunnelling or entropy. The periodic cell has 202 sites and one defect, 7.7 Å from its images. Its size is fixed, as are the atoms at its second interface, 13.0 Å away through the Mo and 12.1 Å on the other side. The perfect crystal's cell has 128 sites, and meshes that are about as dense. A learned potential proposed the defect's forms and the hops between them, some of several atoms at once, from 4.5 Å into the Mo, where heights are negative, to 1.0 Å beyond the interface. The guest wasn't tried on the sites of the Si3N4 or inside that, where it may lie lower. An optimiser of ours then relaxed on r²SCAN's forces the forms that might be lowest, and the forms and saddles of the lowest routes, aiming at 0.03 eV/Å, on 3 k-points and with a Gaussian smearing of 0.25 eV. Those runs had no spin. It passed by those of the host's hops that the potential, corrected by the case's DFT results, put about 0.3 eV or more under their route's top. For some lesser hop it found only a path that stays under the route's top, and no saddle. Hops in which atoms pass from site to site in a ring round the cell were left out. Each relaxed hop was traced from end to end, in steps that move no atom by more than about 1 Å, so a short one may have no points but its ends and its top. No frequencies were calculated. Each energy is a single point on 24 k-points, with a search for lower electronic states, extrapolated from a smearing of 0.15 eV. There the program solves a few k-points and interpolates to the rest, and the search's trials take a coarser mesh. The other methods are such single points on r²SCAN's deciding structures, on 24 k-points, scaled to their own volume of Mo: PBEsol (480 eV, lengths × 0.9932) and RPBE (480 eV, lengths × 1.008). Lengths, charges and moments are r²SCAN's. A route is a chain of hops that carries Pd on without end, at least partly along the named direction, and its migration barrier is its highest point over that defect's lowest form. A guest and its vacancy or extra atom travel together, within about half the cell's width, so routes on which they part are left out. Each activation energy counts from the lowest state in its own cell, so where the interface binds the mover it can have a higher one than the crystal and still carry more. An activation energy adds the cost of forming that defect from the lowest state of Pd in the same cell, with the host's atoms taken from or given to the perfect crystal.", "known_errors": "In random cases without a gap, a second search, twice as hard and on another potential, changed the easiest direction's value by 0.03 eV on average (2% of the mean value), and by over 0.1 eV in 4 of 32, and the other direction's by 0.02 eV on average (1% of the mean value), and by over 0.1 eV in 3 of 32. In tests, mostly of metals' grain boundaries, a new search in a cell of about twice the area changed the easiest direction's value by 0.15 eV on average (8% of the mean value), and by over 0.1 eV in 7 of 12, and the other direction's by 0.13 eV on average (6% of the mean value), and by over 0.1 eV in 3 of 11. One ordered boundary or interface at 0 K isn't a real one, which is more disordered and has many routes.", "lab_check": "This sort missed its lab check, of activation energies along wires' interfaces. Differences between liners or caps were off by 0.39 eV, or 128% of their measured size. Real liners and caps are often amorphous, and ours are crystals.", "clean_interface": {"method": "r²SCAN", "surface_cells_of_wire_and_partner": [15, 2], "angle_between_their_shortest_lattice_vectors_deg": 19.5, "wire_strain_percent": 0, "partner_principal_strains_percent": [3.6, 1.5], "wire_thickness_A": 13.0, "partner_thickness_A": 12.1, "wire_atoms_in_a_full_layer": 15, "wire_atoms_added_at_the_interface": 0, "wires_outer_layers": [{"atoms": 15, "spacing_from_the_partners_first_layer_A": 1.93}], "pairs_across_the_interface": {"Mo-N": {"shortest_A": 2.11, "within_2.7_A": {"pairs_per_nm2": 15.2, "mean_A": 2.3}}, "Mo-Si": {"shortest_A": 2.39, "within_3.18_A": {"pairs_per_nm2": 18.0, "mean_A": 2.68}}}, "work_of_parting_one_layer_within_the_wire_J_m2": 5.85, "found_by": "learned potentials' searches over translations and the number of the wire's atoms, with the lowest forms relaxed in r²SCAN. The orientation and termination were chosen, and the interface was kept sharp."}, "in_the_perfect_crystal": [{"defect": "Pd on a site", "searched": {"PET-MAD": {"starts": 5, "forms": 1}, "r²SCAN": {"forms": 1}}, "forms": [{"form": "A", "Pd": {"neighbours_A": {"Mo": [2.77, 2.77, 2.78, 2.78, 2.78, 2.78, 2.78, 2.78, 3.1, 3.1, 3.1, 3.1, 3.1, 3.11]}, "next_atom_beyond_those_A": 4.45, "Voronoi_volume_A3": 16.1, "from_the_nearest_Mo_site_A": 0.0, "Bader_charge_e": -0.88}, "over_the_lowest_form_eV": {"r²SCAN": 0.0}}], "lowest_form_over_the_lowest_state_of_Pd_here_eV": {"r²SCAN": 0.0, "PBEsol": 0.0, "RPBE": 0.0}}, {"defect": "Pd in place of Mo, with one Mo vacancy", "searched": {"PET-MAD": {"starts": 25, "forms": 6, "paths": 13}, "r²SCAN": {"forms": 2, "paths": 2, "further_tops_looked_at": 1}}, "forms": [{"form": "A", "Pd": {"neighbours_A": {"Mo": [2.73, 2.73, 2.73, 2.81, 2.81, 2.81, 2.88, 3.0, 3.0, 3.0, 3.21, 3.21, 3.21]}, "next_atom_beyond_those_A": 4.31, "Voronoi_volume_A3": 17.6, "from_the_nearest_Mo_site_A": 0.16, "Bader_charge_e": -0.83}, "emptiest_Mo_site_before_it_was_emptied": {"neighbours_A": {"Mo": [2.73, 2.73, 2.73, 2.73, 2.73, 2.73, 2.73, 2.73, 3.15, 3.15, 3.15, 3.15, 3.15, 3.15]}, "next_atom_beyond_those_A": 4.46, "Voronoi_volume_A3": 15.6}, "nearest_atom_to_that_site_now_A": 2.57, "Pd_to_that_A": 2.57, "over_the_lowest_form_eV": {"r²SCAN": 0.0}}, {"form": "B", "Pd": {"neighbours_A": {"Mo": [2.78, 2.78, 2.78, 2.78, 2.78, 2.78, 2.79, 2.79, 3.09, 3.09, 3.09, 3.1, 3.12, 3.12]}, "next_atom_beyond_those_A": 4.44, "Voronoi_volume_A3": 16.1, "from_the_nearest_Mo_site_A": 0.02, "Bader_charge_e": -0.87}, "emptiest_Mo_site_before_it_was_emptied": {"neighbours_A": {"Mo": [2.73, 2.73, 2.73, 2.73, 2.73, 2.73, 2.73, 2.73, 3.15, 3.15, 3.15, 3.15, 3.15, 3.15]}, "next_atom_beyond_those_A": 4.46, "Voronoi_volume_A3": 15.6}, "nearest_atom_to_that_site_now_A": 2.69, "Pd_to_that_A": 4.44, "over_the_lowest_form_eV": {"r²SCAN": 0.53}}], "lowest_form_over_the_lowest_state_of_Pd_here_eV": {"r²SCAN": 2.55, "PBEsol": 2.49, "RPBE": 2.28}, "main_hops": [{"hop": 1, "between_forms": ["A", "A"], "atoms_that_move_A": [["Pd", 2.41]], "Pd_at_the_top": {"neighbours_A": {"Mo": [2.68, 2.68, 2.68, 2.68, 2.68, 2.68]}, "next_atom_beyond_those_A": 3.35, "Voronoi_volume_A3": 19.4, "Bader_charge_e": -0.68}, "top_over_its_two_ends_eV": {"r²SCAN": [0.78, 0.78]}, "top_over_the_lowest_form_eV": {"r²SCAN": 0.78}}, {"hop": 2, "between_forms": ["A", "B"], "atoms_that_move_A": [["Mo", 2.68]], "Mo_at_the_top": {"neighbours_A": {"Mo": [2.66, 2.66, 2.66, 2.69, 2.69, 2.74]}, "next_atom_beyond_those_A": 3.18, "Voronoi_volume_A3": 18.8, "Bader_charge_e": 0.14}, "top_over_its_two_ends_eV": {"r²SCAN": [1.39, 0.86]}, "top_over_the_lowest_form_eV": {"r²SCAN": 1.39}}], "lowest_route_in_any_direction": {"hops_in_a_repeat": 7, "repeat_A": 2.74, "highest_hop": 2, "migration_barrier_eV": {"r²SCAN": 1.39, "PBEsol": 1.25, "RPBE": 1.19}}}, {"defect": "Pd as an interstitial, or on a site beside an interstitial Mo atom", "not_calculated": "The learned potential put this defect's forms, and any routes that it found, over 1 eV above another's."}], "at_the_interface": [{"defect": "Pd on a site", "searched": {"PET-MAD": {"starts": 46, "forms": 30}, "r²SCAN": {"forms": 1}}, "forms": [{"form": "A", "Pd": {"height_A": -1.09, "neighbours_A": {"Si": [2.32], "Mo": [2.62, 2.72, 2.73, 2.78, 2.81, 2.87, 2.96, 3.04, 3.08]}, "next_atom_beyond_those_A": 3.09, "Voronoi_volume_A3": 15.8, "from_the_nearest_Mo_site_A": 0.16, "Bader_charge_e": -1.12}, "over_the_lowest_form_eV": {"r²SCAN": 0.0}}], "lowest_form_over_the_lowest_state_of_Pd_here_eV": {"r²SCAN": 0.0, "PBEsol": 0.0, "RPBE": 0.0}}, {"defect": "Pd in place of Mo, with one Mo vacancy", "searched": {"PET-MAD": {"starts": 330, "forms": 326, "paths": 426}, "r²SCAN": {"forms": 35, "paths": 23, "further_tops_looked_at": 11}}, "forms": [{"form": "A", "Pd": {"height_A": -1.11, "neighbours_A": {"Si": [2.33], "Mo": [2.63, 2.71, 2.74, 2.76, 2.79, 2.82, 2.95, 3.04, 3.07]}, "next_atom_beyond_those_A": 3.13, "Voronoi_volume_A3": 16.1, "from_the_nearest_Mo_site_A": 0.15, "Bader_charge_e": -1.07}, "emptiest_Mo_site_before_it_was_emptied": {"height_A": -0.87, "neighbours_A": {"N": [2.23, 2.56], "Si": [2.61, 2.66], "Mo": [2.72, 2.78, 2.8, 2.81, 2.84, 2.94]}, "next_atom_beyond_those_A": 3.13, "Voronoi_volume_A3": 14.8}, "nearest_atom_to_that_site_now_A": 2.1, "Pd_to_that_A": 3.08, "over_the_lowest_form_eV": {"r²SCAN": 0.0}}, {"form": "B", "Pd": {"height_A": -0.89, "neighbours_A": {"N": [2.45, 3.13], "Si": [2.61], "Mo": [2.72, 2.73, 2.76, 2.77, 2.83, 2.83, 3.1]}, "next_atom_beyond_those_A": 3.17, "Voronoi_volume_A3": 16.4, "from_the_nearest_Mo_site_A": 0.17, "Bader_charge_e": -0.63}, "emptiest_Mo_site_before_it_was_emptied": {"height_A": -1.04, "neighbours_A": {"N": [2.32], "Si": [2.51], "Mo": [2.59, 2.65, 2.66, 2.69, 2.7, 2.8]}, "next_atom_beyond_those_A": 3.11, "Voronoi_volume_A3": 15.3}, "nearest_atom_to_that_site_now_A": 2.03, "Pd_to_that_A": 2.76, "over_the_lowest_form_eV": {"r²SCAN": 0.99}}, {"form": "C", "Pd": {"height_A": -1.15, "neighbours_A": {"Si": [2.38], "Mo": [2.64, 2.67, 2.78, 2.8, 2.89, 2.95, 2.99, 3.01], "N": [3.11]}, "next_atom_beyond_those_A": 3.2, "Voronoi_volume_A3": 17.5, "from_the_nearest_Mo_site_A": 0.03, "Bader_charge_e": -1.01}, "emptiest_Mo_site_before_it_was_emptied": {"height_A": -3.22, "neighbours_A": {"Mo": [2.62, 2.65, 2.68, 2.71, 2.71, 2.72, 2.75, 2.8, 3.1, 3.11, 3.13, 3.15, 3.23, 3.25]}, "next_atom_beyond_those_A": 4.3, "Voronoi_volume_A3": 15.3}, "nearest_atom_to_that_site_now_A": 2.61, "Pd_to_that_A": 2.62, "over_the_lowest_form_eV": {"r²SCAN": 1.74}}, {"form": "D", "Pd": {"height_A": -2.99, "neighbours_A": {"Mo": [2.68, 2.75, 2.76, 2.78, 2.8, 2.84, 2.89, 2.9, 2.91, 3.02, 3.18, 3.2, 3.3]}, "next_atom_beyond_those_A": 4.1, "Voronoi_volume_A3": 17.3, "from_the_nearest_Mo_site_A": 0.28, "Bader_charge_e": -0.84}, "emptiest_Mo_site_before_it_was_emptied": {"height_A": -1.17, "neighbours_A": {"Si": [2.48], "Mo": [2.54, 2.62, 2.65, 2.7, 2.71, 2.79, 3.01, 3.04, 3.06], "N": [3.11]}, "next_atom_beyond_those_A": 3.2, "Voronoi_volume_A3": 15.3}, "nearest_atom_to_that_site_now_A": 2.35, "Pd_to_that_A": 2.35, "over_the_lowest_form_eV": {"r²SCAN": 1.9}}, {"form": "E", "Pd": {"height_A": -0.82, "neighbours_A": {"N": [2.37], "Mo": [2.69, 2.77, 2.8, 2.8, 2.81, 2.88, 2.95, 3.04], "Si": [2.7]}, "next_atom_beyond_those_A": 3.25, "Voronoi_volume_A3": 16.0, "from_the_nearest_Mo_site_A": 0.16, "Bader_charge_e": -0.64}, "emptiest_Mo_site_before_it_was_emptied": {"height_A": -3.21, "neighbours_A": {"Mo": [2.58, 2.7, 2.71, 2.71, 2.72, 2.72, 2.74, 2.75, 3.12, 3.14, 3.14, 3.18, 3.19, 3.19]}, "next_atom_beyond_those_A": 4.28, "Voronoi_volume_A3": 15.4}, "nearest_atom_to_that_site_now_A": 2.31, "Pd_to_that_A": 3.34, "over_the_lowest_form_eV": {"r²SCAN": 2.81}}], "lowest_form_over_the_lowest_state_of_Pd_here_eV": {"r²SCAN": 1.1, "PBEsol": 1.18, "RPBE": 0.94}, "main_hops": [{"hop": 1, "between_forms": ["C", "D"], "atoms_that_move_A": [["Pd", 2.35]], "Pd_at_the_top": {"height_A": -1.97, "neighbours_A": {"Mo": [2.62, 2.66, 2.68, 2.71, 2.73, 2.77]}, "next_atom_beyond_those_A": 3.12, "Voronoi_volume_A3": 19.2, "Bader_charge_e": -0.7}, "top_over_its_two_ends_eV": {"r²SCAN": [1.03, 0.87]}, "top_over_the_lowest_form_eV": {"r²SCAN": 2.77}}, {"hop": 2, "between_forms": ["E", "B"], "atoms_that_move_A": [["Mo", 2.62]], "Mo_at_the_top": {"height_A": -1.47, "neighbours_A": {"Si": [2.51], "Mo": [2.61, 2.62, 2.65, 2.66, 2.76, 2.78, 2.97], "N": [2.74], "Pd": [2.88]}, "next_atom_beyond_those_A": 3.32, "Voronoi_volume_A3": 16.4, "Bader_charge_e": 0.09}, "top_over_its_two_ends_eV": {"r²SCAN": [0.35, 2.18]}, "top_over_the_lowest_form_eV": {"r²SCAN": 3.17}}], "lowest_route_along_[-111]": {"hops_in_a_repeat": 33, "repeat_A": {"[-111]": 13.64, "[1-12]": 7.72}, "highest_hop": 2, "migration_barrier_eV": {"r²SCAN": 3.17, "PBEsol": 2.81, "RPBE": 2.86}}, "lowest_route_along_[1-12]": {"hops_in_a_repeat": 33, "repeat_A": {"[-111]": 13.64, "[1-12]": 7.72}, "highest_hop": 2, "migration_barrier_eV": {"r²SCAN": 3.17, "PBEsol": 2.81, "RPBE": 2.86}}}, {"defect": "Pd as an interstitial, or on a site beside an interstitial Mo atom", "searched": {"PET-MAD": {"starts": 311, "paths": 561}, "r²SCAN": {"paths": 10, "further_tops_looked_at": 3}}, "main_hops": [{"hop": 1, "between_forms": ["C", "D"], "atoms_that_move_A": [["Pd", 3.74]], "Pd_at_the_top": {"height_A": 0.44, "neighbours_A": {"N": [2.16, 2.43, 2.74], "Si": [2.3, 2.31], "Mo": [2.37, 2.57, 2.59]}, "next_atom_beyond_those_A": 3.08, "Voronoi_volume_A3": 14.1, "Bader_charge_e": -0.54}}], "lowest_route_along_[-111]": {"hops_in_a_repeat": 10, "repeat_A": {"[-111]": 13.64, "[1-12]": 7.72}, "highest_hop": 1}, "lowest_route_along_[1-12]": {"hops_in_a_repeat": 10, "repeat_A": {"[-111]": 13.64, "[1-12]": 7.72}, "highest_hop": 1}}], "result": {"in the perfect crystal": {"carried_in_r²SCAN_by": "Pd in place of Mo, with one Mo vacancy", "activation_energy_eV": {"r²SCAN": 3.94, "PBEsol": 3.74, "RPBE": 3.48}}, "along [-111]": {"carried_in_r²SCAN_by": "Pd in place of Mo, with one Mo vacancy", "activation_energy_eV": {"r²SCAN": 4.27, "PBEsol": 3.99, "RPBE": 3.8}}, "along [1-12]": {"carried_in_r²SCAN_by": "Pd in place of Mo, with one Mo vacancy", "activation_energy_eV": {"r²SCAN": 4.27, "PBEsol": 3.99, "RPBE": 3.8}}, "segregation_energy_eV_negative_if_bound": {"r²SCAN": -1.78, "PBEsol": -1.64, "RPBE": -1.6}, "easiest_top_over_the_lowest_state_in_the_perfect_crystal_eV": {"r²SCAN": 2.49, "PBEsol": 2.35, "RPBE": 2.21}, "easiest_direction_less_the_perfect_crystal_eV": {"r²SCAN": 0.33, "PBEsol": 0.25, "RPBE": 0.33}, "agreement": "The methods agree on the sign. In r²SCAN, PBEsol and RPBE the activation energy is higher along the interface. They span 0.08 eV, or 24% of the largest.", "with_the_segregation_energy_counted": {"about": "That difference plus the segregation energy is the change in the activation energy of the flux of Pd, while it's dilute and in equilibrium with the perfect crystal. A strongly bound one soon fills its sites, and then gains less.", "easiest_direction_less_the_perfect_crystal_eV": {"r²SCAN": -1.45, "PBEsol": -1.39, "RPBE": -1.27}, "agreement": "The methods agree on the sign. In r²SCAN, PBEsol and RPBE that flux has a lower activation energy along the interface. They span 0.18 eV, or 12% of the largest."}, "log10_rates": {"about": "The common logarithm of (kT/h) exp(−E/kT), per second, with that activation energy as E. The prefactor is assumed, and entropies and correlation are left out, so it may be off by a few powers of ten.", "at_100_C": {"easiest direction": {"r²SCAN": -44.8, "PBEsol": -41.0, "RPBE": -38.4, "spread": 6.4}, "perfect crystal": {"r²SCAN": -40.3, "PBEsol": -37.6, "RPBE": -34.1, "spread": 6.2}}, "at_400_C": {"easiest direction": {"r²SCAN": -18.8, "PBEsol": -16.7, "RPBE": -15.3, "spread": 3.5}, "perfect crystal": {"r²SCAN": -16.4, "PBEsol": -14.9, "RPBE": -12.9, "spread": 3.5}}}}, "structures": {"of": "Pd in place of Mo, with one Mo vacancy, at the interface, relaxed in r²SCAN", "cell_A": [[0.0, 7.7175, 0.0], [-13.6428, 0.0, 0.0], [-1.589, -1.1952, 25.0863]], "interface_at_z_A": 12.54, "symbols": "Si Si Si N N N N Si Si Si N N N N Si Si Si N N N N Si Si Si N N N N Mo Mo Mo Mo Mo Mo Mo Mo Mo Mo Mo Mo Mo Mo Mo Si Si Si N N N N Si Si Si N N N N Si Si Si N N N N Si Si Si N N N N Si Si Si N N N N Si Si Si N N N N Si Si Si N N N N Si Si Si N N N N Si Si Si N N N N Si Si Si N N N N Si Si Si N N N N Si Si Si N N N N Mo Mo Mo Mo Mo Mo Mo Mo Mo Mo Mo Mo Mo Mo Mo Mo Mo Mo Mo Mo Mo Mo Mo Mo Mo Mo Mo Mo Mo Mo Mo Mo Mo Mo Mo Mo Mo Mo Mo Mo Mo Mo Mo Mo Mo Mo Mo Mo Mo Mo Mo Mo Mo Mo Mo Mo Mo Mo Mo Mo Mo Mo Mo Mo Mo Mo Mo Mo Mo Mo Mo Mo Mo Pd", "lowest_form_A": [[9.63, -4.1, 22.18], [-1.19, -5.26, 22.12], [12.06, -2.25, 22.22], [11.38, -3.87, 22.22], [2.11, -6.22, 22.03], [4.59, -2.75, 22.1], [0.18, -2.31, 22.12], [2.8, -7.81, 22.19], [5.65, -1.38, 22.23], [5.24, -6.07, 22.21], [4.56, -7.69, 22.33], [8.88, -2.52, 22.06], [11.42, -6.69, 22.07], [7.01, -6.26, 22.09], [4.11, -3.5, 23.59], [1.15, -2.23, 23.54], [1.59, -5.35, 23.43], [2.31, -3.69, 23.6], [11.53, -1.48, 23.74], [9.19, -5.05, 23.57], [-0.11, -5.2, 23.43], [10.86, -7.47, 23.51], [8.02, -6.38, 23.5], [8.47, -1.66, 23.51], [9.13, -7.75, 23.43], [4.64, -5.18, 23.58], [2.15, -8.51, 23.64], [6.74, -1.38, 23.62], [0.75, -1.39, 0.42], [13.55, -6.65, 0.54], [12.49, -4.07, 0.39], [3.42, -1.67, 0.67], [2.6, -6.6, 0.42], [1.51, -4.14, 0.4], [6.21, -1.46, 0.73], [5.22, -6.84, 0.3], [4.5, -4.03, 0.4], [8.9, -1.39, 0.49], [7.96, -6.63, 0.38], [7.21, -4.07, 0.36], [11.67, -1.36, 0.4], [10.69, -6.55, 0.6], [9.84, -3.82, 0.47], [9.59, -4.11, 13.41], [-0.64, -4.44, 13.58], [11.95, -2.08, 13.45], [11.35, -3.8, 13.37], [2.08, -6.3, 13.34], [4.47, -2.73, 13.51], [-0.05, -2.75, 13.76], [2.72, -8.02, 13.56], [5.58, -1.38, 13.59], [5.09, -6.11, 13.59], [4.45, -7.75, 13.66], [8.88, -2.51, 13.48], [11.26, -6.98, 13.14], [6.83, -6.36, 13.44], [4.0, -3.64, 14.9], [1.16, -2.49, 14.99], [1.6, -5.49, 14.85], [2.25, -3.86, 14.84], [11.51, -1.37, 14.96], [9.08, -4.93, 14.88], [-0.15, -5.29, 14.98], [10.8, -7.5, 14.77], [7.96, -6.29, 14.8], [8.36, -1.62, 14.86], [9.02, -7.7, 14.71], [4.71, -5.23, 15.02], [2.17, -1.06, 15.01], [6.6, -1.44, 14.99], [9.59, -4.06, 16.31], [12.4, -5.29, 16.33], [12.06, -2.25, 16.37], [11.36, -3.86, 16.29], [2.05, -6.31, 16.33], [4.51, -2.81, 16.37], [0.18, -2.41, 16.43], [2.77, -7.91, 16.42], [5.58, -1.42, 16.41], [5.26, -6.1, 16.41], [4.53, -7.72, 16.4], [8.84, -2.45, 16.33], [11.32, -6.68, 16.26], [7.02, -6.26, 16.32], [4.0, -3.65, 17.82], [1.19, -2.42, 17.85], [1.52, -5.45, 17.76], [2.24, -3.84, 17.79], [11.57, -1.4, 17.81], [9.09, -4.88, 17.77], [-0.25, -5.32, 17.78], [10.82, -7.52, 17.73], [8.02, -6.29, 17.76], [8.35, -1.61, 17.77], [9.06, -7.71, 17.73], [4.78, -5.24, 17.85], [2.26, -1.01, 17.86], [6.58, -1.44, 17.84], [9.61, -4.06, 19.23], [12.41, -5.28, 19.22], [12.07, -2.24, 19.27], [11.37, -3.86, 19.24], [2.04, -6.28, 19.21], [4.53, -2.81, 19.25], [0.2, -2.37, 19.28], [2.8, -7.87, 19.29], [5.6, -1.4, 19.29], [5.28, -6.08, 19.29], [4.56, -7.69, 19.32], [8.84, -2.46, 19.22], [11.35, -6.7, 19.19], [7.04, -6.26, 19.22], [4.04, -3.63, 20.7], [1.21, -2.37, 20.7], [1.54, -5.4, 20.62], [2.26, -3.79, 20.71], [11.56, -1.42, 20.73], [9.12, -4.91, 20.68], [-0.23, -5.27, 20.64], [10.84, -7.53, 20.64], [8.03, -6.29, 20.66], [8.36, -1.62, 20.66], [9.08, -7.72, 20.67], [4.78, -5.23, 20.73], [2.28, -8.68, 20.74], [6.6, -1.41, 20.73], [13.48, -2.74, 2.61], [12.57, -0.18, 2.68], [11.67, -5.27, 2.66], [2.57, -2.8, 2.69], [1.66, -0.2, 2.65], [0.74, -5.32, 2.7], [5.34, -2.79, 2.75], [4.4, -0.17, 2.69], [3.49, -5.36, 2.58], [8.05, -2.75, 2.73], [7.15, -7.82, 2.73], [6.24, -5.31, 2.6], [10.76, -2.7, 2.68], [9.84, -0.16, 2.68], [8.94, -5.28, 2.68], [12.58, -4.01, 4.92], [11.68, -1.45, 4.92], [10.77, -6.59, 4.92], [1.66, -4.05, 4.9], [0.75, -1.46, 4.9], [-0.15, -6.6, 4.89], [4.4, -4.05, 4.9], [3.48, -1.46, 4.91], [2.58, -6.62, 4.9], [7.14, -4.04, 4.93], [6.22, -1.46, 4.92], [5.3, -6.6, 4.89], [9.87, -4.02, 4.93], [8.95, -1.46, 4.93], [8.05, -6.59, 4.9], [11.69, -5.32, 7.14], [10.77, -2.73, 7.16], [9.87, -7.88, 7.17], [0.75, -5.31, 7.13], [-0.16, -2.75, 7.16], [12.56, -7.88, 7.18], [3.49, -5.32, 7.12], [2.58, -2.74, 7.13], [1.66, -7.89, 7.13], [6.24, -5.3, 7.14], [5.32, -2.74, 7.14], [4.41, -7.88, 7.12], [8.99, -5.28, 7.16], [8.05, -2.72, 7.15], [7.14, -7.87, 7.14], [10.74, -6.59, 9.46], [9.92, -3.96, 9.33], [8.96, -1.47, 9.45], [-0.17, -6.56, 9.38], [12.58, -4.0, 9.39], [11.66, -1.43, 9.49], [2.58, -6.57, 9.32], [1.7, -4.05, 9.38], [0.76, -1.45, 9.35], [5.33, -6.58, 9.35], [4.41, -4.01, 9.34], [3.49, -1.48, 9.36], [8.03, -6.66, 9.36], [7.17, -4.02, 9.36], [6.24, -1.44, 9.36], [9.87, -7.81, 11.68], [7.97, -2.55, 11.66], [12.55, -7.93, 11.65], [11.66, -5.45, 11.7], [1.63, -7.84, 11.45], [0.74, -5.38, 11.58], [0.08, -2.73, 11.54], [4.48, -7.88, 11.4], [3.46, -5.35, 11.59], [2.63, -2.69, 11.61], [7.22, -7.72, 11.65], [6.19, -5.28, 11.51], [5.38, -2.85, 11.57], [8.92, -5.17, 11.44]], "top_of_the_easiest_route_A": [[9.63, -4.1, 22.18], [-1.19, -5.26, 22.12], [12.06, -2.25, 22.22], [11.38, -3.87, 22.22], [2.11, -6.22, 22.03], [4.59, -2.75, 22.1], [0.18, -2.31, 22.12], [2.8, -7.81, 22.19], [5.65, -1.38, 22.23], [5.24, -6.07, 22.21], [4.56, -7.69, 22.33], [8.88, -2.52, 22.06], [11.42, -6.69, 22.07], [7.01, -6.26, 22.09], [4.11, -3.5, 23.59], [1.15, -2.23, 23.54], [1.59, -5.35, 23.43], [2.31, -3.69, 23.6], [11.53, -1.48, 23.74], [9.19, -5.05, 23.57], [-0.11, -5.2, 23.43], [10.86, -7.47, 23.51], [8.02, -6.38, 23.5], [8.47, -1.66, 23.51], [9.13, -7.75, 23.43], [4.64, -5.18, 23.58], [2.15, -8.51, 23.64], [6.74, -1.38, 23.62], [0.75, -1.39, 0.42], [13.55, -6.65, 0.54], [12.49, -4.07, 0.39], [3.42, -1.67, 0.67], [2.6, -6.6, 0.42], [1.51, -4.14, 0.4], [6.21, -1.46, 0.73], [5.22, -6.84, 0.3], [4.5, -4.03, 0.4], [8.9, -1.39, 0.49], [7.96, -6.63, 0.38], [7.21, -4.07, 0.36], [11.67, -1.36, 0.4], [10.69, -6.55, 0.6], [9.84, -3.82, 0.47], [9.56, -4.23, 13.51], [-0.64, -4.39, 13.55], [12.36, -1.61, 13.48], [11.3, -4.07, 13.35], [2.14, -6.33, 13.32], [4.49, -2.69, 13.48], [0.02, -2.73, 13.78], [2.87, -8.03, 13.51], [5.7, -1.39, 13.5], [5.32, -6.06, 13.45], [4.62, -7.72, 13.5], [8.98, -2.56, 13.46], [11.33, -7.07, 13.18], [7.08, -6.3, 13.39], [4.08, -3.65, 14.85], [1.26, -2.51, 14.98], [1.63, -5.51, 14.82], [2.33, -3.89, 14.82], [11.66, -1.3, 15.0], [9.1, -4.96, 15.0], [-0.11, -5.27, 14.95], [10.86, -7.49, 14.84], [8.03, -6.33, 14.84], [8.43, -1.65, 14.84], [9.11, -7.74, 14.71], [4.84, -5.23, 14.92], [2.27, -1.06, 14.98], [6.67, -1.47, 14.94], [9.65, -4.05, 16.37], [12.46, -5.27, 16.32], [12.15, -2.24, 16.38], [11.42, -3.84, 16.29], [2.09, -6.32, 16.32], [4.57, -2.83, 16.34], [0.27, -2.42, 16.42], [2.83, -7.92, 16.39], [5.64, -1.43, 16.37], [5.31, -6.11, 16.35], [4.58, -7.73, 16.34], [8.9, -2.45, 16.33], [11.36, -6.64, 16.29], [7.06, -6.31, 16.33], [4.06, -3.66, 17.79], [1.25, -2.42, 17.85], [1.57, -5.45, 17.75], [2.29, -3.84, 17.78], [11.63, -1.39, 17.81], [9.12, -4.88, 17.81], [-0.21, -5.31, 17.77], [10.87, -7.52, 17.75], [8.06, -6.29, 17.77], [8.39, -1.61, 17.77], [9.11, -7.71, 17.73], [4.81, -5.26, 17.8], [2.31, -1.01, 17.85], [6.62, -1.44, 17.82], [9.63, -4.05, 19.26], [12.44, -5.28, 19.21], [12.1, -2.24, 19.27], [11.39, -3.85, 19.24], [2.06, -6.28, 19.2], [4.57, -2.82, 19.23], [0.24, -2.38, 19.27], [2.82, -7.87, 19.28], [5.63, -1.41, 19.27], [5.3, -6.09, 19.26], [4.58, -7.7, 19.3], [8.86, -2.46, 19.22], [11.38, -6.69, 19.2], [7.06, -6.26, 19.22], [4.05, -3.63, 20.69], [1.23, -2.37, 20.71], [1.55, -5.4, 20.62], [2.27, -3.79, 20.71], [11.58, -1.41, 20.73], [9.13, -4.91, 20.69], [-0.21, -5.27, 20.64], [10.85, -7.53, 20.65], [8.04, -6.29, 20.66], [8.37, -1.61, 20.67], [9.09, -7.72, 20.67], [4.79, -5.24, 20.71], [2.3, -8.68, 20.74], [6.61, -1.41, 20.72], [13.46, -2.74, 2.61], [12.56, -0.18, 2.68], [11.65, -5.27, 2.67], [2.55, -2.8, 2.69], [1.65, -0.2, 2.65], [0.72, -5.32, 2.71], [5.32, -2.79, 2.76], [4.38, -0.17, 2.69], [3.48, -5.36, 2.58], [8.03, -2.75, 2.73], [7.13, -7.82, 2.73], [6.22, -5.32, 2.62], [10.74, -2.71, 2.69], [9.82, -0.16, 2.69], [8.93, -5.28, 2.69], [12.54, -4.02, 4.92], [11.64, -1.45, 4.92], [10.73, -6.6, 4.92], [1.63, -4.05, 4.91], [0.72, -1.46, 4.9], [-0.19, -6.6, 4.9], [4.36, -4.05, 4.9], [3.45, -1.46, 4.92], [2.54, -6.62, 4.91], [7.1, -4.06, 4.94], [6.19, -1.47, 4.94], [5.26, -6.61, 4.91], [9.83, -4.03, 4.93], [8.9, -1.46, 4.94], [8.01, -6.6, 4.91], [11.61, -5.32, 7.16], [10.7, -2.74, 7.2], [9.81, -7.9, 7.17], [0.7, -5.32, 7.14], [-0.21, -2.75, 7.16], [12.52, -7.89, 7.16], [3.46, -5.33, 7.12], [2.51, -2.75, 7.11], [1.62, -7.89, 7.13], [6.17, -5.33, 7.14], [5.26, -2.74, 7.11], [4.37, -7.88, 7.15], [8.91, -5.33, 7.14], [8.01, -2.74, 7.19], [7.08, -7.88, 7.18], [10.62, -6.64, 9.44], [9.8, -4.06, 9.44], [8.85, -1.49, 9.51], [-0.24, -6.56, 9.37], [12.5, -4.03, 9.42], [11.58, -1.46, 9.44], [2.54, -6.59, 9.36], [1.64, -4.05, 9.37], [0.72, -1.46, 9.34], [4.33, -4.01, 9.27], [3.43, -1.49, 9.34], [7.93, -6.67, 9.3], [7.08, -4.05, 9.26], [6.12, -1.47, 9.44], [9.91, -7.96, 11.89], [8.59, -5.47, 11.58], [7.93, -2.93, 11.64], [12.59, -7.88, 11.55], [11.4, -5.51, 11.75], [10.75, -2.71, 11.69], [1.6, -7.82, 11.48], [0.69, -5.35, 11.56], [0.05, -2.72, 11.49], [4.54, -7.77, 11.2], [3.31, -5.28, 11.58], [2.68, -2.64, 11.6], [5.87, -5.47, 11.07], [5.33, -2.92, 11.53], [7.23, -7.93, 11.72]]}, "run_times": ["search for forms and paths on the learned potential PET-MAD, 22 runs (127 to 203 atoms): 2 to 2,339 s each on 8 vCPUs (AMD EPYC, Intel Xeon).", "search for forms and paths on the learned potential PET-MAD, 2 runs (201 to 203 atoms): 7,236 to 11,090 s each on 16 vCPUs (AMD EPYC).", "force constants on the learned potential PET-MAD, from which DFT's optimiser starts, 18 runs (201 to 203 atoms): 49 to 503 s each on 8 vCPUs (AMD EPYC, Intel Xeon).", "r²SCAN relaxations of forms, paths and saddles in the DFT code, 24 runs (201 to 203 atoms): 13 to 334 s each on one H100.", "r²SCAN single point, with a search for lower electronic states, in the DFT code, 18 runs (127 to 203 atoms): 38 to 53 s each on one H100.", "PBEsol stresses of the perfect crystal, for its lattice, in the DFT code (1 atoms): 5 s on 16 vCPUs (AMD EPYC).", "PBEsol single point, with a search for lower electronic states, in the DFT code, 9 runs (127 to 203 atoms): 26 to 32 s each on one H100.", "RPBE stresses of the perfect crystal, for its lattice, in the DFT code (1 atoms): 4 s on 16 vCPUs (AMD EPYC).", "RPBE single point, with a search for lower electronic states, in the DFT code, 9 runs (127 to 203 atoms): 21 to 38 s each on one H100.", "r²SCAN single point, with a search for lower electronic states, in the DFT code (202 atoms): 45 s on one H200.", "PBEsol single point, with a search for lower electronic states, in the DFT code (202 atoms): 24 s on one H200.", "RPBE single point, with a search for lower electronic states, in the DFT code (202 atoms): 27 s on one H200.", "r²SCAN relaxations of forms, paths and saddles in the DFT code, 5 runs (127 to 128 atoms): 484 to 1,659 s each on 8 vCPUs (AMD EPYC 9755).", "r²SCAN single point, with a search for lower electronic states, in the DFT code (128 atoms): 387 s on 16 vCPUs (AMD EPYC).", "PBEsol single point, with a search for lower electronic states, in the DFT code (128 atoms): 217 s on 16 vCPUs (AMD EPYC).", "RPBE single point, with a search for lower electronic states, in the DFT code (128 atoms): 160 s on 16 vCPUs (AMD EPYC)."]}